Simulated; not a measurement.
{"formula": "Cr2TiO5", "space_group": "C2/c", "property": "effective masses", "method": {"name": "r²SCAN+U without spin–orbit coupling or phonons, as the bare bands' conductivity masses, averaged over each edge's carriers at 300 K", "program": "The DFT code and BoltzTraP2 26.3.1"}, "notes": ["A carrier's mass is the harmonic mean over directions.", "The distance to the next band is the least at one k-point, among the states within 0.1 eV of the edge.", "The moments are held in their order, which a real crystal may have lost at 300 K. Another order, even of nearly the same energy, can halve or double a heavy mass.", "Values are capped at 50 mₑ. A heavier mass is only rough, and the interpolation's noise can make it far too light.", "These masses can depend strongly on the U, and with the same U two codes differed by a quarter in one of our tests. Real carriers in such a crystal may hop as small polarons, which are left out.", "The remaining notes are on the crystal's structure and ground state.", "In our tests on oxides, the gap in r²SCAN with a U missed measured ones by 0.5 eV on average, and was about as often too wide as too narrow.", "r²SCAN+U can choose the wrong magnetic order, or give one to a crystal that really has none."], "caution": "Some of these results are doubtful; see the notes after them.", "structure": {"cell": {"a": 9.789, "b": 5.028, "c": 7.135, "beta": 111.72}, "sites": [["Cr", "8f", 0.1233, 0.4933, 0.2135], ["Ti", "4a", 0, 0, 0], ["O", "4e", 0, 0.8068, 0.25], ["O", "8f", 0.0828, 0.3366, 0.4458], ["O", "8f", 0.1876, 0.1512, 0.1524]], "relaxed_in": "r²SCAN+U (U = 1 eV on Cr and 1.4 eV on Ti)", "starting_structure": "a calculated one from the Alexandria database"}, "values": {"electron_mass_mₑ": 2.9, "electron_masses_by_direction_mₑ": {"along c": 1.4, "along b": 3.3, "normal to the bc plane": "over 50"}, "electron_density_of_states_mass_mₑ": 5.9, "effective_density_of_conduction_states_at_300_K_per_cm3": 3.6e+20, "distance_to_the_next_conduction_band_of_its_spin_eV": 0.0, "hole_mass_mₑ": 15, "hole_masses_by_direction_mₑ": {"at 7° from c": 10, "at 7° from the normal to the bc plane": 20, "along b": 20}, "hole_density_of_states_mass_mₑ": 18, "effective_density_of_valence_states_at_300_K_per_cm3": 1.9e+21, "distance_to_the_next_valence_band_of_its_spin_eV": 0.0}, "ground_state": {"method": "r²SCAN+U", "program": "dft", "energy_above_hull_meV_per_atom": 55, "magnetic_order": "antiferromagnetic"}, "notes_on_the_results": {"notes": ["Electrons: 1.37 mₑ along c, 3.27 along b and 80 normal to the bc plane, with a harmonic mean of 2.86. Their density-of-states mass, with all bands and valleys, is 5.89 mₑ. Two bands of one spin meet at the edge, to within 5 meV.", "The magnetic cell is twice as large as the crystal's primitive cell. That folds the bands, so the next band can be the same one, brought from another wavevector.", "The remaining notes are on the crystal's structure and ground state.", "Another structure of this formula, one from OQMD in space group Cmcm, lies 12 meV per atom below the crystal."], "on_the_method": {"known_error": "We have no test on magnets or on bands as narrow as its holes', whose masses depend strongly on the functional and the U, and whose real carriers often hop as small polarons."}}, "run_times": {"this_property": ["r²SCAN+U single point with band energies, 6 runs (32 atoms, 120 k-points, spin-polarised): from 32 s (bands at 1 k-point) to 2.3 min (bands at 320 k-points) on 16 vCPUs (AMD EPYC), summing to 8.3 min.", "BoltzTraP2, band interpolation and Boltzmann transport (32 atoms, 22 bands, 384 irreducible k-points): 11 s on 4 vCPUs (Intel Xeon).", "Together these used 2.2 vCPU-hours."]}}